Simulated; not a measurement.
{"formula": "Ag6Zn2In", "space_group": "C2/c", "property": "electric field gradients and quadrupole couplings", "method": {"name": "r²SCAN", "program": "dft", "known_error": "In our tests on 74 crystals, 83 quadrupole couplings of various elements lay typically 10% from the measured ones, and within 25% four times in five, though small ones can be far off."}, "notes": ["The gradients are for atoms at rest. Vzz is the tensor's principal value of largest size. A coupling is the size of eQVzz/h, for the isotope's tabulated quadrupole moment Q (Stone, IAEA, INDC(NDS)-0833, 2021). A site's number counts its element's sites in the structure's order.", "Spin–orbit coupling is left out, which can move the gradients at and beside In. In our tests it moved some heavy elements' by next to nothing, and Bi's in Bi₂Se₃ by over half."], "caution": "Some of these results are doubtful; see the notes after them.", "structure": {"cell": {"a": 13.249, "b": 9.623, "c": 4.9, "beta": 97.6}, "sites": [["Ag", "8f", 0.0579, 0.118, 0.0267], ["Ag", "8f", 0.1203, 0.366, 0.3031], ["Ag", "8f", 0.2291, 0.3748, 0.8451], ["Zn", "8f", 0.165, 0.1235, 0.5914], ["In", "4e", 0, 0.6247, 0.25]], "relaxed_in": "r²SCAN", "starting_structure": "a calculated one from the Alexandria database"}, "values": {"sites": {"Ag1": {"Vzz_1e21_V_per_m2": -3.57, "asymmetry": 0.34}, "Ag2": {"Vzz_1e21_V_per_m2": -2.3, "asymmetry": 0.26}, "Ag3": {"Vzz_1e21_V_per_m2": -2.57, "asymmetry": 0.61}, "Zn": {"Vzz_1e21_V_per_m2": 1.13, "asymmetry": 0.26, "isotope": "67Zn", "quadrupole_coupling_size_MHz": 3.33, "highest_NQR_line_MHz": 0.987}, "In": {"Vzz_1e21_V_per_m2": 2.66, "asymmetry": 0.59, "Vzz_axis": "along b", "isotope": "115In", "quadrupole_coupling_size_MHz": 49.6, "highest_NQR_line_MHz": 8.04}}}, "ground_state": {"method": "r²SCAN", "program": "dft", "energy_above_hull_meV_per_atom": 47, "magnetic_order": "none"}, "notes_on_the_results": {"notes": ["By Löwdin's projections, In's p orbital along the axis of Vzz holds 0.89 electrons, and the two across it 0.95 each on average. These counts move charge from anions to cations, so they compare only between sites with like neighbours, and to about 0.03 electron. In our tests an imbalance of under 0.2 electron followed the gradient poorly.", "At Ag1, Ag2, Ag3 and Zn, a coarser mesh of k-points may change the gradient by up to a quarter, or by 0.04 × 10²¹ V/m² where it is small."]}, "run_times": {"this_property": ["r²SCAN single point with electric field gradients, 2 runs (18 atoms): 31 s (288 k-points) and 80 s (640 k-points) on 16 vCPUs (Intel Xeon).", "r²SCAN single point (18 atoms, 288 k-points): 58 s on 16 vCPUs (Intel Xeon).", "Together these used 45 vCPU-minutes."]}}